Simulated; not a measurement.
{"formula": "RhRuF6", "space_group": "R-3", "property": "lattice thermal conductivity", "of": {"temperature_K": 300}, "method": {"name": "the phonons' Boltzmann equation with three-phonon, four-phonon and isotope scattering but none by spins, and wave-like tunnelling between branches, on forces from r²SCAN", "program": "The DFT code, phono3py 4.13 and FourPhonon 1.3, with our own scripts for the force constants", "known_error": "In our test of r²SCAN near 300 K on 44 crystals that are bonded in three dimensions, it lay typically 13% above single crystals' measured values and 50% above polycrystals', and one in ten was off by a factor of 2. None of those was a metal or a magnet, or held hydrogen."}, "notes": ["The conductivity is a mean over directions, for the perfect lattice as it is at 0 K, whether or not that survives to this temperature.", "The force constants were fitted to the forces in 84 randomly displaced supercells, with Born charges found by perturbation theory with PBEsol+U, on the crystal as relaxed in that, with a U of 3.5 eV on Ru.", "The strongest bonds set the cubic forces' share, which says little of a loosely held atom.", "The carriers' medians are weighted by the heat that each mode carries, and that of the free path needn't be the product of the other two. These medians follow whichever modes still carry the heat, so more scattering can raise them.", "Branches are counted from the lowest at each wavevector.", "The phonons' mesh has 1,089 wavevectors, and a listed mode's share of the heat is that of all its equivalent wavevectors together. The modes nearest Γ also stand for the longer waves that the mesh misses, so their shares, and those of the lowest frequencies, depend on the mesh.", "Tunnelling between branches is in the conductivity, and is left out of the shares of the heat and of the medians.", "The crystal is taken as perfectly ordered, and any mixing of its elements on one kind of site, as in a solid solution, would usually lower the conductivity, and greatly if their masses differ widely.", "The heat capacity and the diffusivity too are the vibrations' alone.", "Wavevectors q are in the reciprocal axes of the conventional cell.", "The remaining notes are on the crystal's structure and ground state.", "r²SCAN can choose the wrong magnetic order, or give one to a crystal that really has none."], "caution": "The crystal's structure or ground state is in some doubt; see the notes after the results.", "values": {"conductivity_W_per_m_K": 21, "conductivity_by_axis_W_per_m_K": {"a": 18, "b": 18, "c": 27}, "isotopically_pure_conductivity_W_per_m_K": 21, "conductivity_in_100_nm_grains_W_per_m_K": 13, "conductivity_by_axis_within_one_100_nm_grain_W_per_m_K": {"a": 11, "b": 11, "c": 17}, "frequency_below_which_heat_is_carried_in_100_nm_grains_cm-1": {"50%": 94, "90%": 189}, "percent_of_heat_by_the_lowest_three_branches_in_100_nm_grains": 80, "lattice_thermal_diffusivity_mm2_per_s": 7.4, "isochoric_heat_capacity_MJ_per_m3_K": 2.78, "heat_carriers": {"median_free_path_nm": 51, "median_speed_km_per_s": 3.6, "median_lifetime_ps": 13, "percent_of_heat_capacity_that_carries_half_the_heat": 2.5}, "frequency_below_which_heat_is_carried_cm-1": {"50%": 78, "90%": 161}, "percent_of_heat_by_frequency_cm-1": {"0 to 25": 11, "25 to 50": 16, "50 to 75": 20, "75 to 100": 23, "100 to 125": 15, "125 to 150": 5, "150 to 175": 3, "175 to 200": 3, "200 to 225": 2, "over 225": 4}, "percent_of_heat_by_branch": {"1": 34, "2": 31, "3": 23, "4": 1, "5": 2, "6": 3, "7 to 24": 7}, "modes_that_carry_the_most_heat": [{"branch": 2, "at": "q = (1/11, 0, 0)", "equivalent_wavevectors": 6, "frequency_cm-1": 21, "speed_km_per_s": 4.0, "lifetime_ps": 100, "percent_of_heat": 3.2}, {"branch": 3, "at": "q = (1/11, 0, 0)", "equivalent_wavevectors": 6, "frequency_cm-1": 33, "speed_km_per_s": 5.5, "lifetime_ps": 54, "percent_of_heat": 3.2}, {"branch": 1, "at": "q = (1/11, 0, 0)", "equivalent_wavevectors": 6, "frequency_cm-1": 19, "speed_km_per_s": 3.4, "lifetime_ps": 140, "percent_of_heat": 3.1}, {"branch": 1, "at": "q = (0, 1/11, 1/3)", "equivalent_wavevectors": 6, "frequency_cm-1": 24, "speed_km_per_s": 3.3, "lifetime_ps": 77, "percent_of_heat": 1.7}, {"branch": 2, "at": "q = (0, 1/11, 1/3)", "equivalent_wavevectors": 6, "frequency_cm-1": 25, "speed_km_per_s": 3.2, "lifetime_ps": 74, "percent_of_heat": 1.4}, {"branch": 3, "at": "q = (0, 1/11, 1/3)", "equivalent_wavevectors": 6, "frequency_cm-1": 61, "speed_km_per_s": 5.7, "lifetime_ps": 16, "percent_of_heat": 1.0}, {"branch": 1, "at": "q = (1/11, 0, 1/3)", "equivalent_wavevectors": 6, "frequency_cm-1": 22, "speed_km_per_s": 2.2, "lifetime_ps": 100, "percent_of_heat": 0.9}, {"branch": 3, "at": "q = (1/11, 0, 1/3)", "equivalent_wavevectors": 6, "frequency_cm-1": 52, "speed_km_per_s": 4.9, "lifetime_ps": 20, "percent_of_heat": 0.9}], "heat_capacity_weighted_anharmonic_linewidth_percent_of_frequency": 1.8, "cubic_forces_at_classical_thermal_displacements_percent_of_harmonic": 17, "four_phonon_percent_of_heat_carrying_phonons_scattering": 9, "tunnelling_percent_of_conductivity": 2}, "structure": {"cell": {"a": 4.935, "c": 13.653}, "sites": [["Rh", "3a", 0, 0, 0], ["Ru", "3b", 0, 0, 0.5], ["F", "18f", 0.0048, 0.3414, 0.2508]], "relaxed_in": "r²SCAN", "starting_structure": "a calculated one from the Open Quantum Materials Database"}, "ground_state": {"method": "r²SCAN", "program": "dft", "energy_above_hull_meV_per_atom": 0, "magnetic_order": "antiferromagnetic", "kind_of_order_is_decided_in_this_method": false}, "notes_on_the_results": {"notes": ["The forces are those of the antiferromagnetic state that was calculated, at 0 K. Its spins then have less symmetry than the crystal, so the fit averages the force constants over their domains, and misses the harmonic forces by 1.8%. Heat that the spins carry is left out, and so is their scattering of phonons. That scattering would lower the lattice's part, above all where the spins are disordered. In our test at 300 K, MnF₂, MnO and MnTe, and NiO and Fe₂O₃ with a U, came out at 0.7 to 1.4 times their measured conductivities, but Cr₂O₃ at 3.4 times.", "The conductivity would be 11% higher without four-phonon scattering, and 1% lower in the relaxation-time approximation.", "Our own correction for the longest sound waves, which phono3py's mesh samples poorly, gives 8% of the conductivity.", "The grains' walls are taken to scatter every phonon. The conductivity in grains includes 0.40 W/(m K) of tunnelling, which was calculated again with the walls' scattering added to the modes' widths. The values by axis within one grain include tunnelling.", "By the fitted force constants, the lowest optical mode at Γ is 161 cm⁻¹, with 100% of its kinetic energy on F; and the lowest mode of the waves that double the cell, at q = (0, 1/2, 1), is 89 cm⁻¹, with 37% of its kinetic energy on Rh, 35% on Ru and 28% on F. A mode can be low because its atoms are heavy, so these shares needn't show which atom is held most loosely.", "A separate calculation of its harmonic spectrum, by frozen waves, found no imaginary mode at its own wavevectors.", "The remaining notes are on the crystal's structure and ground state.", "The magnetic order is undecided, since the lowest states are too close to rank with confidence.", "Without a U, the gap in r²SCAN of a compound with moments on an open d shell can be several times too narrow.", "The ground state leaves out spin–orbit coupling, which is strong on Ru, and can change or remove the moments, and with them the order and any gap."]}, "run_times": {"this_property": ["Drawing of randomly displaced supercells: 2 s on 4 vCPUs (Intel Xeon).", "r²SCAN single point, 88 runs (spin-polarised): from 23 s (48 atoms, 12 k-points) to 1.7 min (80 atoms, 2×2×2 k-mesh) on 16 vCPUs (AMD EPYC), summing to 64 min.", "PBEsol+U single point, 4 runs (16 atoms, spin-polarised): from 6 s (32 k-points, light settings) to 11 s (60 k-points) on 4 vCPUs (AMD EPYC), summing to 34 s.", "PBEsol+U single point (16 atoms, 200 k-points, spin-polarised): 13 s on 16 vCPUs (AMD EPYC).", "PBEsol+U search for the lowest filling of the orbitals, 2 runs (16 atoms, 18 k-points, spin-polarised, light settings): 4 to 34 s each on 4 vCPUs (AMD EPYC).", "PBEsol+U relaxation (16 atoms, 60 k-points, spin-polarised, 5 steps): 12 s on 16 vCPUs (AMD EPYC).", "PBEsol+U single point with band energies, 3 runs (16 atoms, 200 k-points, spin-polarised): from 18 s (bands at 36 k-points) to 30 s (bands at 197 k-points) on 16 vCPUs (AMD EPYC), summing to 71 s.", "PBEsol+U DFPT permittivity and Born charges with their ground state (16 atoms, 120 k-points, further k-points of its own for the field's response, spin-polarised): 68 s on 16 vCPUs (AMD EPYC).", "phono3py and FourPhonon, phonon Boltzmann transport with three-phonon scattering and randomly sampled four-phonon processes, after a fit of force constants to given forces (8 atoms, 1,089 three-phonon q-points): 3.2 min on 16 vCPUs (AMD EPYC).", "Together these used 19 vCPU-hours."]}}